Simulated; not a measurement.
{"material": "amorphous SiO₂/largely crystalline HfO₂ with an oxide layer of 75% P and 25% Al", "family": "dipole layers between amorphous silica and largely crystalline hafnia", "design": {"dopant": "P", "codopant": "Al", "share": 25}, "added_cations_1e14_per_cm2": {"Al": 1.81, "P": 5.44}, "method": "Learned potentials made this structure. NEP89 quenched the two films, and PET-MAD relaxed them, and then, with every mass set to 25 u, melted the middle of the stack at 5000 K, held it at 3200 K for 4.5 ps, cooled it to 1400 K in 9 ps and then to 100 K, and relaxed it. r²SCAN at 500 eV (PAW, Γ point, dipole correction) then relaxed it for up to 12 steps, towards 0.12 eV/Å. Atoms tagged 0 stayed where the potentials put them, and those tagged 2 moved as one body. The undoped stacks' and crystalline oxides' values were calculated beforehand in the DFT code, with the same PAW files. A threshold shift is the vacuum step of a blank, which is the same stack with a layer of HfO₂, less this stack's. In trials with P alone, no chain of bonds joined the silica to the hafnia in 3 of 16 cells. The shift of such a cell is that of two separate faces with the oxide between them, and not of a bonded gate stack.", "check_against_measurements": "This method missed its check: for six elements, differences between mean shifts were 0.32 V off, where 0.25 was allowed and predicting no change gives 0.44. That supports a large change's direction, and not its size. The other quantities are unchecked. Measured with Al alone, in other stacks: +40 mV for each 10¹⁴/cm² (Suarez-Segovia et al., IEEE Electron Device Letters), and +0.12 V for 0.56 nm of its oxide (Zheng et al., IEEE Transactions on Electron Devices, 2022). No measured shift was compared for P.", "limits": "There is no silicon channel, gate metal or fixed charge, and the layer was put at the interface by hand. The potentials have no explicit long-range electrostatics. PET-MAD's energies favour large dipoles more than r²SCAN's do, so it probably exaggerates differences between layers. The slab's free faces can set its gap. The melt's height is fixed by an assumed volume for each oxide, which the added thickness mostly repeats.", "note": "This is one small glass. Its step scatters from glass to glass by 0.6 to 1.2 V, depending on the layer, so only the mean of many is a prediction. A state's shares are as the DFT code divides it among the atoms, and another division would give other shares.", "zero_of_the_shifts": "The blank only adds HfO₂ to HfO₂, which should shift nothing, yet its vacuum step lies 0.26 ± 0.05 V from that of the stack with no layer, for an unknown cause. So the zero of these shifts is unsure by about that much, and those from the blank were mostly more negative than the measured ones.", "threshold_shift_of_all_cells_V": {"mean": -0.291, "standard_error": 0.093, "cells": 126, "mean_from_the_stack_with_no_layer": -0.027}, "r2SCAN": {"vacuum_step_hafnia_less_silica_eV": 0.696, "slab_gap_eV": 3.306, "highest_filled_state_shares": {"Si": 0.0, "O": 0.95, "Hf": 0.05, "P": 0.0, "Al": 0.0}, "lowest_empty_state_shares": {"Si": 0.29, "O": 0.69, "Hf": 0.0, "P": 0.01, "Al": 0.0}, "threshold_shift_V": -2.101, "largest_force_left_eV_per_angstrom": 0.104, "dopants": {"Al": {"effective_coordination_number": 3.64, "oxygen_bond_angstrom": 1.757, "share_of_its_oxygens_on_Si": 0.14, "share_of_its_oxygens_on_Hf": 0.0}, "P": {"effective_coordination_number": 3.96, "oxygen_bond_angstrom": 1.537, "share_of_its_oxygens_on_Si": 0.25, "share_of_its_oxygens_on_Hf": 0.54}}, "Si_O_Si_bridges": 44, "oxygens_on_one_Si": 8, "O_O_bonds": 0}, "structure_from_the_learned_potentials": {"cell_angstrom": [10.5, 10.5, 30.0], "elements": "Si O Si O O Si Si O Si O O O O Si O Si O O O O Si O Si O O Si Si Si O O O O Si O O Si O O O Si O O O Si O Si O O O O O O O Si Si O O O O O O O Si Si Si O Si O O Si O O O Hf O O O Hf Hf O Hf O O O O O O O O O O Hf O O O Hf O O O Hf O O O O O Hf O O O Hf O Hf O Hf Hf O Hf O O O O O Hf Hf O Hf Hf O O O Hf O Hf Hf O O Hf O O O Hf O Hf Hf O P Al O O O O P O P O O P O P P Al O O O O O O O O O", "tags": "00001100011011111111101000011110101011010100110101001100111000000000110012211121221212212221111111212211222122122122121112221111221221122122211111111111111111111111111111", "positions_angstrom": [[4.75, 7.036, 8.7], [2.42, 5.132, 5.954], [0.911, 1.338, 6.219], [9.968, 1.146, 5.45], [8.404, 0.128, 11.917], [7.452, 5.764, 9.377], [4.015, 5.354, 6.332], [6.361, 6.863, 8.91], [9.177, 10.267, 5.883], [10.389, 8.249, 10.01], [5.758, 0.489, 11.92], [8.077, 5.046, 8.053], [0.601, 4.026, 13.535], [3.937, 2.505, 10.601], [6.726, 4.716, 10.391], [0.372, 8.331, 11.581], [1.068, 2.692, 15.819], [9.969, 7.288, 12.392], [4.494, 1.375, 9.547], [2.264, 8.749, 9.352], [1.735, 4.572, 9.534], [4.184, 5.686, 7.941], [3.059, 8.337, 10.703], [8.884, 2.545, 8.165], [4.571, 6.675, 5.544], [6.017, 2.934, 6.307], [1.333, 4.062, 6.548], [7.189, 0.971, 11.315], [1.925, 7.829, 11.736], [4.84, 5.868, 13.447], [3.036, 3.756, 10.17], [9.097, 10.41, 7.523], [10.417, 3.735, 12.077], [2.568, 8.235, 5.563], [5.076, 3.169, 11.497], [8.727, 3.839, 7.192], [0.346, 9.904, 12.029], [7.057, 0.826, 9.719], [7.56, 3.459, 6.102], [8.755, 6.3, 11.924], [10.188, 4.301, 6.554], [7.552, 2.502, 11.593], [1.618, 2.688, 5.713], [0.97, 7.788, 8.916], [1.457, 6.193, 9.216], [9.912, 0.63, 11.522], [4.386, 8.223, 7.64], [10.275, 2.103, 12.071], [6.209, 0.022, 7.559], [9.911, 0.74, 9.922], [0.701, 8.116, 7.381], [10.209, 9.089, 5.362], [0.647, 4.174, 10.681], [0.048, 3.588, 15.009], [6.171, 10.5, 5.929], [0.667, 1.459, 7.819], [8.556, 6.469, 10.308], [9.763, 5.594, 18.384], [4.169, 7.277, 10.199], [5.818, 1.536, 5.467], [7.659, 10.104, 5.353], [1.819, 3.884, 8.069], [4.148, 8.184, 6.017], [5.887, 1.155, 8.668], [1.2, 8.951, 6.077], [4.926, 4.071, 5.914], [9.696, 1.158, 8.409], [5.078, 9.391, 5.427], [9.109, 4.704, 12.119], [6.553, 3.756, 11.657], [1.77, 10.483, 6.089], [5.759, 2.565, 7.878], [2.755, 9.864, 19.507], [4.269, 2.518, 24.223], [0.268, 9.522, 22.635], [3.361, 1.941, 19.205], [8.952, 2.424, 18.791], [8.377, 9.481, 20.565], [6.935, 7.768, 23.12], [0.558, 9.632, 17.884], [4.271, 6.017, 24.222], [3.126, 0.769, 24.645], [9.377, 4.221, 20.571], [5.568, 7.766, 24.592], [3.759, 6.622, 18.579], [0.271, 6.02, 22.634], [5.519, 9.52, 22.636], [3.901, 7.72, 21.073], [0.316, 4.268, 24.589], [8.045, 2.518, 22.831], [8.047, 6.018, 22.829], [2.24, 2.778, 17.448], [1.48, 7.073, 19.832], [6.81, 3.852, 20.934], [4.206, 4.262, 20.477], [3.205, 5.952, 20.44], [3.607, 1.643, 16.593], [6.821, 0.441, 21.016], [8.375, 4.268, 24.642], [10.345, 6.04, 20.512], [5.516, 2.519, 22.636], [3.127, 7.769, 24.644], [6.279, 5.673, 15.282], [9.417, 7.727, 20.709], [0.266, 2.517, 22.632], [9.52, 2.517, 24.219], [3.124, 4.269, 24.647], [1.704, 1.137, 20.954], [5.566, 4.267, 24.592], [9.523, 9.517, 24.223], [9.694, 0.596, 20.39], [9.52, 6.017, 24.22], [0.319, 0.769, 24.592], [5.182, 5.934, 17.408], [1.684, 4.268, 23.119], [2.797, 9.519, 22.832], [9.647, 0.502, 18.149], [5.519, 6.018, 22.635], [8.272, 9.732, 18.641], [6.759, 5.401, 18.302], [1.523, 4.615, 20.945], [8.377, 0.77, 24.647], [4.271, 9.518, 24.221], [6.934, 0.768, 23.121], [5.311, 9.458, 18.631], [5.131, 9.191, 20.653], [7.777, 3.953, 19.229], [10.223, 4.937, 15.954], [2.794, 2.519, 22.834], [2.798, 6.017, 22.832], [10.447, 2.432, 20.383], [5.567, 0.77, 24.594], [1.683, 0.768, 23.117], [1.917, 8.339, 18.217], [1.485, 4.658, 17.751], [8.046, 9.519, 22.838], [1.686, 7.768, 23.118], [9.123, 2.773, 14.657], [8.377, 7.765, 24.646], [0.318, 7.77, 24.59], [6.933, 4.268, 23.118], [6.096, 2.632, 18.707], [5.248, 2.585, 16.826], [5.207, 2.618, 20.536], [4.156, 4.152, 17.31], [2.91, 0.754, 20.088], [5.884, 10.28, 14.602], [6.118, 8.722, 14.028], [3.43, 9.03, 16.996], [8.966, 0.854, 16.229], [0.909, 6.942, 17.004], [5.568, 4.742, 14.22], [4.897, 3.564, 14.853], [4.95, 9.163, 17.186], [4.181, 0.67, 20.993], [6.787, 8.148, 20.952], [8.126, 1.812, 15.411], [7.193, 1.032, 14.445], [0.34, 5.556, 17.286], [4.257, 0.292, 12.286], [6.231, 7.07, 13.864], [6.656, 4.201, 13.225], [7.243, 2.718, 16.252], [0.861, 1.926, 18.612], [4.279, 0.227, 13.784], [7.48, 6.682, 12.762], [5.578, 7.837, 16.727], [3.853, 9.515, 11.53], [5.552, 10.324, 16.331], [3.33, 1.426, 11.76]]}, "structure_after_r2SCAN": {"cell_angstrom": [10.5, 10.5, 30.0], "elements": "Si O Si O O Si Si O Si O O O O Si O Si O O O O Si O Si O O Si Si Si O O O O Si O O Si O O O Si O O O Si O Si O O O O O O O Si Si O O O O O O O Si Si Si O Si O O Si O O O Hf O O O Hf Hf O Hf O O O O O O O O O O Hf O O O Hf O O O Hf O O O O O Hf O O O Hf O Hf O Hf Hf O Hf O O O O O Hf Hf O Hf Hf O O O Hf O Hf Hf O O Hf O O O Hf O Hf Hf O P Al O O O O P O P O O P O P P Al O O O O O O O O O", "tags": "00001100011011111111101000011110101011010100110101001100111000000000110012211121221212212221111111212211222122122122121112221111221221122122211111111111111111111111111111", "positions_angstrom": [[4.75, 7.036, 8.7], [2.42, 5.132, 5.954], [0.911, 1.338, 6.219], [9.968, 1.146, 5.45], [8.367, 0.125, 11.9], [7.446, 5.76, 9.376], [4.015, 5.354, 6.332], [6.361, 6.863, 8.91], [9.177, 10.267, 5.883], [10.387, 8.256, 9.999], [5.692, 0.483, 11.857], [8.077, 5.046, 8.053], [0.449, 4.067, 13.528], [3.903, 2.489, 10.54], [6.725, 4.702, 10.369], [0.344, 8.324, 11.581], [0.748, 2.729, 15.798], [9.939, 7.271, 12.372], [4.452, 1.354, 9.477], [2.262, 8.743, 9.339], [1.697, 4.568, 9.539], [4.184, 5.686, 7.941], [3.038, 8.32, 10.697], [8.884, 2.545, 8.165], [4.571, 6.675, 5.544], [6.017, 2.934, 6.307], [1.333, 4.062, 6.548], [7.146, 0.988, 11.343], [1.896, 7.811, 11.717], [4.736, 5.961, 13.207], [2.993, 3.75, 10.161], [9.097, 10.41, 7.523], [10.331, 3.745, 12.062], [2.568, 8.235, 5.563], [5.066, 3.138, 11.399], [8.727, 3.839, 7.192], [0.314, 9.897, 12.021], [7.046, 0.88, 9.731], [7.56, 3.459, 6.102], [8.699, 6.319, 11.906], [10.188, 4.301, 6.554], [7.515, 2.509, 11.648], [1.618, 2.688, 5.713], [0.97, 7.788, 8.916], [1.444, 6.189, 9.2], [9.876, 0.624, 11.52], [4.386, 8.223, 7.64], [10.226, 2.109, 12.045], [6.209, 0.022, 7.559], [9.905, 0.73, 9.915], [0.701, 8.116, 7.381], [10.209, 9.089, 5.362], [0.594, 4.185, 10.673], [-0.212, 3.665, 14.975], [6.171, 10.5, 5.929], [0.667, 1.459, 7.819], [8.547, 6.491, 10.281], [9.465, 5.751, 18.257], [4.147, 7.26, 10.19], [5.818, 1.536, 5.467], [7.659, 10.104, 5.353], [1.819, 3.884, 8.069], [4.148, 8.184, 6.017], [5.887, 1.155, 8.668], [1.2, 8.951, 6.077], [4.926, 4.071, 5.914], [9.696, 1.158, 8.409], [5.078, 9.391, 5.427], [9.01, 4.707, 12.06], [6.515, 3.767, 11.655], [1.77, 10.483, 6.089], [5.759, 2.565, 7.878], [2.346, 9.974, 19.478], [3.738, 2.643, 24.152], [-0.262, 9.647, 22.564], [2.917, 2.026, 19.167], [8.504, 2.543, 18.715], [7.924, 9.589, 20.521], [6.404, 7.893, 23.05], [0.174, 9.74, 17.85], [3.741, 6.142, 24.151], [2.595, 0.894, 24.574], [8.888, 4.377, 20.47], [5.037, 7.892, 24.522], [3.38, 6.749, 18.549], [-0.26, 6.145, 22.564], [4.989, 9.646, 22.566], [3.452, 7.853, 21.01], [-0.214, 4.393, 24.519], [7.514, 2.643, 22.761], [7.517, 6.144, 22.759], [1.875, 2.874, 17.439], [1.062, 7.2, 19.772], [6.316, 3.948, 20.856], [3.725, 4.356, 20.348], [2.767, 6.077, 20.417], [3.276, 1.765, 16.574], [6.311, 0.571, 20.929], [7.845, 4.393, 24.572], [9.899, 6.166, 20.415], [4.986, 2.644, 22.565], [2.597, 7.894, 24.573], [6.014, 5.787, 15.165], [8.961, 7.845, 20.629], [-0.265, 2.642, 22.561], [8.99, 2.642, 24.149], [2.594, 4.394, 24.577], [1.214, 1.249, 20.88], [5.036, 4.392, 24.521], [8.993, 9.642, 24.152], [9.223, 0.74, 20.326], [8.99, 6.142, 24.149], [-0.212, 0.894, 24.521], [4.782, 6.085, 17.371], [1.153, 4.394, 23.048], [2.267, 9.644, 22.762], [9.239, 0.598, 18.14], [4.989, 6.143, 22.564], [7.875, 9.811, 18.585], [6.369, 5.547, 18.239], [1.032, 4.728, 20.867], [7.847, 0.895, 24.576], [3.74, 9.644, 24.151], [6.403, 0.893, 23.051], [4.908, 9.614, 18.555], [4.656, 9.34, 20.583], [7.296, 4.043, 19.166], [9.96, 5.045, 15.85], [2.264, 2.644, 22.763], [2.268, 6.142, 22.762], [9.977, 2.591, 20.32], [5.037, 0.895, 24.523], [1.153, 0.893, 23.047], [1.543, 8.467, 18.169], [1.183, 4.775, 17.67], [7.515, 9.644, 22.768], [1.155, 7.893, 23.048], [8.86, 2.874, 14.582], [7.846, 7.891, 24.576], [-0.212, 7.895, 24.52], [6.403, 4.393, 23.048], [5.638, 2.753, 18.6], [4.895, 2.743, 16.697], [4.739, 2.714, 20.462], [3.808, 4.317, 17.132], [2.448, 0.864, 20.069], [5.733, 10.3, 14.585], [6.013, 8.779, 13.934], [3.041, 9.196, 16.919], [8.659, 0.985, 16.192], [0.641, 7.06, 16.88], [5.348, 4.848, 14.09], [4.578, 3.707, 14.664], [4.562, 9.302, 17.115], [3.683, 0.805, 21.005], [6.306, 8.292, 20.874], [7.848, 1.92, 15.332], [6.986, 1.085, 14.343], [0.055, 5.687, 17.189], [4.197, 0.302, 12.232], [6.118, 7.125, 13.775], [6.511, 4.246, 13.201], [6.906, 2.825, 16.1], [0.429, 2.074, 18.562], [4.158, 0.254, 13.721], [7.414, 6.733, 12.706], [5.164, 7.965, 16.641], [3.812, 9.514, 11.49], [5.229, 10.421, 16.248], [3.271, 1.418, 11.671]]}, "run_times": ["melt and quench of 2 cells with the learned potential PET-MAD, 64 runs (170 atoms): 2,314 to 6,516 s each on 4 vCPUs (AMD EPYC, Intel Xeon).", "r²SCAN relaxation, 128 runs (170 atoms): 113 to 1,440 s each on 16 vCPUs (AMD EPYC, Intel Xeon).", "HSE06 single point, 3 runs (170 atoms): 576 to 967 s each on 16 vCPUs (AMD EPYC, Intel Xeon)."]}